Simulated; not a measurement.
{"subject": "Diffusion of F along the coincidence interface of Cu(111) with Si-terminated 3C-SiC(111)", "series": ["Solutes and the host's own atoms diffusing along the coincidence interface of Cu(111) with Si-terminated 3C-SiC(111), in which the moving element changes", "Diffusion of F along interfaces of Cu (fcc), in which the liner or cap changes"], "method": "Plane-wave PAW r²SCAN, at a cutoff of 570 eV, with no spin–orbit coupling, zero-point energy, tunnelling or entropy. The periodic cell has 163 sites and one defect, 9.1 Å from its images. Its size is fixed, as are the atoms at its second interface, 14.4 Å away through the Cu and 10.3 Å on the other side. The perfect crystal's cell has 108 sites, and meshes that are about as dense. A learned potential proposed the defect's forms and the hops between them, some of several atoms at once, from 4.5 Å into the Cu, where heights are negative, to 1.0 Å beyond the interface. The guest wasn't tried on the sites of the SiC or inside that, where it may lie lower. An optimiser of ours then relaxed on r²SCAN's forces the forms that might be lowest, and the forms and saddles of the lowest routes, aiming at 0.03 eV/Å, on 6 k-points and with a Gaussian smearing of 0.25 eV. Those runs had no spin. It passed by those of the host's hops that the potential, corrected by the case's DFT results, put about 0.3 eV or more under their route's top. Hops in which atoms pass from site to site in a ring round the cell were left out. Each relaxed hop was traced from end to end, in steps that move no atom by more than about 1 Å, so a short one may have no points but its ends and its top. No frequencies were calculated. Each energy is a single point on 34 k-points, with a search for lower electronic states, extrapolated from a smearing of 0.15 eV. There the program solves a few k-points and interpolates to the rest, and the search's trials take a coarser mesh. The other methods are such single points on r²SCAN's deciding structures, on 34 k-points, scaled to their own volume of Cu: PBEsol (510 eV, lengths × 0.9964) and RPBE (510 eV, lengths × 1.0269). Lengths, charges and moments are r²SCAN's. A route is a chain of hops that carries F on without end, at least partly along the named direction, and its migration barrier is its highest point over that defect's lowest form. A guest and its vacancy or extra atom travel together, within about half the cell's width, so routes on which they part are left out. Each activation energy counts from the lowest state in its own cell, so where the interface binds the mover it can have a higher one than the crystal and still carry more. An activation energy adds the cost of forming that defect from the lowest state of F in the same cell, with the host's atoms taken from or given to the perfect crystal.", "known_errors": "In random cases without a gap, a second search, twice as hard and on another potential, changed the easiest direction's value by 0.03 eV on average (2% of the mean value), and by over 0.1 eV in 4 of 32, and the other direction's by 0.02 eV on average (1% of the mean value), and by over 0.1 eV in 3 of 32. In tests, mostly of metals' grain boundaries, a new search in a cell of about twice the area changed the easiest direction's value by 0.15 eV on average (8% of the mean value), and by over 0.1 eV in 7 of 12, and the other direction's by 0.13 eV on average (6% of the mean value), and by over 0.1 eV in 3 of 11. One ordered boundary or interface at 0 K isn't a real one, which is more disordered and has many routes.", "lab_check": "This sort missed its lab check, of activation energies along wires' interfaces. Differences between liners or caps were off by 0.39 eV, or 128% of their measured size. Real liners and caps are often amorphous, and ours are crystals.", "clean_interface": {"method": "r²SCAN", "surface_cells_of_wire_and_partner": [13, 9], "angle_between_their_shortest_lattice_vectors_deg": 13.9, "wire_strain_percent": 0, "partner_principal_strains_percent": [-1.4, -1.4], "wire_thickness_A": 14.4, "partner_thickness_A": 10.3, "wire_atoms_in_a_full_layer": 13, "wire_atoms_added_at_the_interface": 0, "wires_outer_layers": [{"atoms": 13, "spacing_from_the_partners_first_layer_A": 2.2}], "pairs_across_the_interface": {"Cu-C": {"shortest_A": 2.81}, "Cu-Si": {"shortest_A": 2.33, "within_2.92_A": {"pairs_per_nm2": 26.4, "mean_A": 2.55}}}, "work_of_separation_J_m2": 3.3, "work_of_parting_one_layer_within_the_wire_J_m2": 2.95, "found_by": "learned potentials' searches over translations and the number of the wire's atoms, with the lowest forms relaxed in r²SCAN. The orientation and termination were chosen, and the interface was kept sharp."}, "doubts": ["Some of these results are doubtful; see the notes after them."], "in_the_perfect_crystal": [{"defect": "F on a site", "searched": {"PET-MAD": {"starts": 5, "forms": 1}, "r²SCAN": {"forms": 1}}, "forms": [{"form": "A", "F": {"neighbours_A": {"Cu": [2.23, 2.36, 2.4, 2.41, 2.45, 2.55, 2.61, 2.7, 2.73, 2.75, 2.78, 2.89]}, "next_atom_beyond_those_A": 3.32, "Voronoi_volume_A3": 11.7, "from_the_nearest_Cu_site_A": 0.36, "Bader_charge_e": -0.75}, "over_the_lowest_form_eV": {"r²SCAN": 0.0}}], "lowest_form_over_the_lowest_state_of_F_here_eV": {"r²SCAN": 0.0, "PBEsol": 0.0, "RPBE": 0.0}}, {"defect": "F in place of Cu, with one Cu vacancy", "searched": {"PET-MAD": {"starts": 20, "forms": 7, "paths": 67}, "r²SCAN": {"forms": 2, "paths": 1, "further_tops_looked_at": 2}}, "forms": [{"form": "A", "F": {"neighbours_A": {"Cu": [2.17, 2.17, 2.18, 2.18]}, "next_atom_beyond_those_A": 2.86, "Voronoi_volume_A3": 13.8, "from_the_nearest_Cu_site_A": 1.26, "Bader_charge_e": -0.76}, "emptiest_Cu_site_before_it_was_emptied": {"neighbours_A": {"Cu": [2.53, 2.53, 2.53, 2.53, 2.53, 2.53, 2.53, 2.53, 2.53, 2.53, 2.53, 2.53]}, "next_atom_beyond_those_A": 3.58, "Voronoi_volume_A3": 11.4}, "nearest_atom_to_that_site_now_A": 1.27, "F_to_that_A": 1.27, "over_the_lowest_form_eV": {"r²SCAN": 0.0}}, {"form": "B", "F": {"neighbours_A": {"Cu": [2.22, 2.24, 2.35, 2.46, 2.48, 2.57, 2.65, 2.69, 2.7]}, "next_atom_beyond_those_A": 2.8, "Voronoi_volume_A3": 11.7, "from_the_nearest_Cu_site_A": 0.42, "Bader_charge_e": -0.76}, "emptiest_Cu_site_before_it_was_emptied": {"neighbours_A": {"Cu": [2.53, 2.53, 2.53, 2.53, 2.53, 2.53, 2.53, 2.53, 2.53, 2.53, 2.53, 2.53]}, "next_atom_beyond_those_A": 3.58, "Voronoi_volume_A3": 11.4}, "nearest_atom_to_that_site_now_A": 2.46, "F_to_that_A": 4.62, "over_the_lowest_form_eV": {"r²SCAN": 0.69}}], "lowest_form_over_the_lowest_state_of_F_here_eV": {"r²SCAN": 0.45, "PBEsol": 0.59, "RPBE": 0.4}, "main_hops": [{"hop": 1, "between_forms": ["A", "B"], "atoms_that_move_A": [["Cu", 2.44], ["F", 1.36]], "F_at_the_top": {"neighbours_A": {"Cu": [2.08, 2.16, 2.25, 2.45, 2.47, 2.63]}, "next_atom_beyond_those_A": 2.83, "Voronoi_volume_A3": 12.4, "Bader_charge_e": -0.76}, "top_over_its_two_ends_eV": {"r²SCAN": [1.04, 0.35]}, "top_over_the_lowest_form_eV": {"r²SCAN": 1.04}}], "lowest_route_in_any_direction": {"hops_in_a_repeat": 6, "repeat_A": 2.53, "highest_hop": 1, "migration_barrier_eV": {"r²SCAN": 1.04, "PBEsol": 1.06, "RPBE": 0.91}}}, {"defect": "F as an interstitial", "searched": {"PET-MAD": {"starts": 23, "forms": 2, "paths": 8}, "r²SCAN": {"forms": 2, "paths": 1}}, "forms": [{"form": "A", "F": {"neighbours_A": {"Cu": [2.05, 2.06, 2.06, 2.06, 2.06, 2.06]}, "next_atom_beyond_those_A": 3.12, "Voronoi_volume_A3": 8.6, "Bader_charge_e": -0.8}, "over_the_lowest_form_eV": {"r²SCAN": 0.0}}, {"form": "B", "F": {"neighbours_A": {"Cu": [1.92, 1.92, 1.93, 1.93]}, "next_atom_beyond_those_A": 2.99, "Voronoi_volume_A3": 9.8, "Bader_charge_e": -0.76}, "over_the_lowest_form_eV": {"r²SCAN": 0.01}}], "lowest_form_over_the_lowest_state_of_F_here_eV": {"r²SCAN": 0.9, "PBEsol": 1.0, "RPBE": 0.87}, "main_hops": [{"hop": 1, "between_forms": ["B", "A"], "atoms_that_move_A": [["F", 1.56]], "F_at_the_top": {"neighbours_A": {"Cu": [1.91, 1.92, 1.92]}, "next_atom_beyond_those_A": 2.33, "Voronoi_volume_A3": 9.3, "Bader_charge_e": -0.78}, "top_over_its_two_ends_eV": {"r²SCAN": [0.2, 0.21]}, "top_over_the_lowest_form_eV": {"r²SCAN": 0.21}}], "lowest_route_in_any_direction": {"hops_in_a_repeat": 2, "repeat_A": 2.53, "highest_hop": 1, "migration_barrier_eV": {"r²SCAN": 0.21, "PBEsol": 0.21, "RPBE": 0.16}}}], "at_the_interface": [{"defect": "F on a site", "searched": {"PET-MAD": {"starts": 26, "forms": 10}, "r²SCAN": {"forms": 3}}, "forms": [{"form": "A", "F": {"height_A": -0.39, "neighbours_A": {"Si": [1.64]}, "next_atom_beyond_those_A": 2.69, "Voronoi_volume_A3": 13.6, "from_the_nearest_Cu_site_A": 0.84, "Bader_charge_e": -0.92}, "over_the_lowest_form_eV": {"r²SCAN": 0.0}}], "lowest_form_over_the_lowest_state_of_F_here_eV": {"r²SCAN": 0.0, "PBEsol": 0.0, "RPBE": 0.0}}, {"defect": "F in place of Cu, with one Cu vacancy", "searched": {"PET-MAD": {"starts": 240, "forms": 206, "paths": 421}, "r²SCAN": {"forms": 15, "paths": 8, "further_tops_looked_at": 10}}, "forms": [{"form": "A", "F": {"height_A": -0.42, "neighbours_A": {"Si": [1.65]}, "next_atom_beyond_those_A": 2.37, "Voronoi_volume_A3": 15.9, "from_the_nearest_Cu_site_A": 1.14, "Bader_charge_e": -0.91}, "emptiest_Cu_site_before_it_was_emptied": {"height_A": -1.07, "neighbours_A": {"Cu": [2.47, 2.51, 2.51, 2.54, 2.55, 2.56, 2.57, 2.57, 2.58], "Si": [2.6, 2.74]}, "next_atom_beyond_those_A": 3.11, "Voronoi_volume_A3": 12.4}, "nearest_atom_to_that_site_now_A": 1.72, "F_to_that_A": 1.72, "over_the_lowest_form_eV": {"r²SCAN": 0.0}}, {"form": "B", "F": {"height_A": -0.42, "neighbours_A": {"Si": [1.65]}, "next_atom_beyond_those_A": 2.42, "Voronoi_volume_A3": 15.9, "from_the_nearest_Cu_site_A": 1.1, "Bader_charge_e": -0.91}, "emptiest_Cu_site_before_it_was_emptied": {"height_A": -1.0, "neighbours_A": {"Cu": [2.47, 2.52, 2.52, 2.54, 2.56, 2.58, 2.6, 2.62, 2.62], "Si": [2.57, 2.69, 3.07], "C": [2.81]}, "next_atom_beyond_those_A": 3.63, "Voronoi_volume_A3": 12.4}, "nearest_atom_to_that_site_now_A": 1.74, "F_to_that_A": 1.74, "over_the_lowest_form_eV": {"r²SCAN": 0.05}}, {"form": "C", "F": {"height_A": -0.36, "neighbours_A": {"Si": [1.65]}, "next_atom_beyond_those_A": 2.35, "Voronoi_volume_A3": 13.8, "from_the_nearest_Cu_site_A": 1.41, "Bader_charge_e": -0.92}, "emptiest_Cu_site_before_it_was_emptied": {"height_A": -1.16, "neighbours_A": {"Si": [2.39], "Cu": [2.47, 2.49, 2.52, 2.52, 2.53, 2.54, 2.54, 2.55, 2.57]}, "next_atom_beyond_those_A": 3.22, "Voronoi_volume_A3": 12.3}, "nearest_atom_to_that_site_now_A": 1.69, "F_to_that_A": 3.68, "host_atoms_well_off_their_sites": 4, "over_the_lowest_form_eV": {"r²SCAN": 1.36}}], "lowest_form_over_the_lowest_state_of_F_here_eV": {"r²SCAN": 0.39, "PBEsol": 0.53, "RPBE": 0.33}, "main_hops": [{"hop": 1, "between_forms": ["C", "B"], "atoms_that_move_A": [["F", 2.79], ["Cu", 1.02], ["Cu", 1.02], ["Cu", 0.92], ["Cu", 0.83]], "F_at_the_top": {"height_A": -0.34, "neighbours_A": {"Si": [1.92], "Cu": [2.15]}, "next_atom_beyond_those_A": 2.38, "Voronoi_volume_A3": 14.3, "Bader_charge_e": -0.87}, "top_over_its_two_ends_eV": {"r²SCAN": [1.02, 2.33]}, "top_over_the_lowest_form_eV": {"r²SCAN": 2.38}}], "lowest_route_along_[-101]": {"highest_hop": 1, "migration_barrier_eV": {"r²SCAN": 2.38, "PBEsol": 2.0, "RPBE": 2.19}}, "lowest_route_along_[1-21]": {"highest_hop": 1, "migration_barrier_eV": {"r²SCAN": 2.38, "PBEsol": 2.0, "RPBE": 2.19}}}, {"defect": "F as an interstitial", "searched": {"PET-MAD": {"starts": 149, "forms": 34, "paths": 45}, "r²SCAN": {"forms": 5, "paths": 3, "further_tops_looked_at": 4}}, "forms": [{"form": "A", "F": {"height_A": -0.19, "neighbours_A": {"Si": [1.65], "Cu": [2.08, 2.08, 2.08]}, "next_atom_beyond_those_A": 2.67, "Voronoi_volume_A3": 10.7, "Bader_charge_e": -0.91}, "over_the_lowest_form_eV": {"r²SCAN": 0.0}}, {"form": "B", "F": {"height_A": -0.18, "neighbours_A": {"Si": [1.65]}, "next_atom_beyond_those_A": 1.98, "Voronoi_volume_A3": 10.9, "Bader_charge_e": -0.91}, "atoms_between_sites": ["Cu", "F"], "over_the_lowest_form_eV": {"r²SCAN": 0.15}}, {"form": "C", "F": {"height_A": -0.19, "neighbours_A": {"Si": [1.66], "Cu": [2.07, 2.07, 2.07]}, "next_atom_beyond_those_A": 2.68, "Voronoi_volume_A3": 10.8, "Bader_charge_e": -0.91}, "over_the_lowest_form_eV": {"r²SCAN": 0.16}}, {"form": "D", "F": {"height_A": -0.13, "neighbours_A": {"Si": [1.64], "Cu": [1.89]}, "next_atom_beyond_those_A": 2.37, "Voronoi_volume_A3": 11.2, "Bader_charge_e": -0.91}, "atoms_between_sites": ["Cu", "F"], "over_the_lowest_form_eV": {"r²SCAN": 0.41}}], "lowest_form_over_the_lowest_state_of_F_here_eV": {"r²SCAN": 1.01, "PBEsol": 1.06, "RPBE": 0.97}, "main_hops": [{"hop": 1, "between_forms": ["D", "D"], "atoms_that_move_A": [["Cu", 0.85], ["F", 0.84]], "F_at_the_top": {"height_A": -0.14, "neighbours_A": {"Si": [1.63], "Cu": [1.89]}, "next_atom_beyond_those_A": 2.36, "Voronoi_volume_A3": 11.4, "Bader_charge_e": -0.91}, "top_over_its_two_ends_eV": {"r²SCAN": [0.01, 0.01]}, "top_over_the_lowest_form_eV": {"r²SCAN": 0.42}}, {"hop": 2, "between_forms": ["B", "D"], "atoms_that_move_A": [["F", 2.55]], "F_at_the_top": {"height_A": -0.24, "neighbours_A": {"Cu": [1.97, 2.0, 2.07], "Si": [2.12, 2.3, 2.44]}, "next_atom_beyond_those_A": 2.55, "Voronoi_volume_A3": 9.7, "Bader_charge_e": -0.82}, "top_over_its_two_ends_eV": {"r²SCAN": [1.17, 0.91]}, "top_over_the_lowest_form_eV": {"r²SCAN": 1.32}}, {"hop": 3, "between_forms": ["B", "C"], "atoms_that_move_A": [["F", 3.23]], "F_at_the_top": {"height_A": -0.15, "neighbours_A": {"Cu": [1.96, 2.02], "Si": [2.01]}, "next_atom_beyond_those_A": 2.28, "Voronoi_volume_A3": 9.6, "Bader_charge_e": -0.86}, "top_over_its_two_ends_eV": {"r²SCAN": [1.49, 1.48]}, "top_over_the_lowest_form_eV": {"r²SCAN": 1.64}}], "lowest_route_along_[-101]": {"hops_in_a_repeat": 5, "repeat_A": {"[-101]": 8.85, "[1-21]": 2.19}, "highest_hop": 3, "migration_barrier_eV": {"r²SCAN": 1.64, "PBEsol": 1.28, "RPBE": 1.43}}, "lowest_route_along_[1-21]": {"hops_in_a_repeat": 5, "repeat_A": {"[-101]": 8.85, "[1-21]": 2.19}, "highest_hop": 3, "migration_barrier_eV": {"r²SCAN": 1.64, "PBEsol": 1.28, "RPBE": 1.43}}}], "result": {"in the perfect crystal": {"carried_in_r²SCAN_by": "F as an interstitial", "activation_energy_eV": {"r²SCAN": 1.11, "PBEsol": 1.21, "RPBE": 1.04}}, "along [-101]": {"carried_in_r²SCAN_by": "F as an interstitial", "activation_energy_eV": {"r²SCAN": 2.65, "PBEsol": 2.34, "RPBE": 2.41}}, "along [1-21]": {"carried_in_r²SCAN_by": "F as an interstitial", "activation_energy_eV": {"r²SCAN": 2.65, "PBEsol": 2.34, "RPBE": 2.41}}, "segregation_energy_eV_negative_if_bound": {"r²SCAN": -2.4, "PBEsol": -2.19, "RPBE": -2.25}, "easiest_top_over_the_lowest_state_in_the_perfect_crystal_eV": {"r²SCAN": 0.25, "PBEsol": 0.15, "RPBE": 0.16}, "easiest_direction_less_the_perfect_crystal_eV": {"r²SCAN": 1.55, "PBEsol": 1.13, "RPBE": 1.37}, "agreement": "The methods agree on the sign. In r²SCAN, PBEsol and RPBE the activation energy is higher along the interface. They span 0.42 eV, or 27% of the largest.", "with_the_segregation_energy_counted": {"about": "That difference plus the segregation energy is the change in the activation energy of the flux of F, while it's dilute and in equilibrium with the perfect crystal. A strongly bound one soon fills its sites, and then gains less.", "easiest_direction_less_the_perfect_crystal_eV": {"r²SCAN": -0.85, "PBEsol": -1.06, "RPBE": -0.88}, "agreement": "The methods agree on the sign. In r²SCAN, PBEsol and RPBE that flux has a lower activation energy along the interface. They span 0.21 eV, or 20% of the largest."}, "log10_rates": {"about": "The common logarithm of (kT/h) exp(−E/kT), per second, with that activation energy as E. The prefactor is assumed, and entropies and correlation are left out, so it may be off by a few powers of ten.", "at_100_C": {"easiest direction": {"r²SCAN": -22.9, "PBEsol": -18.7, "RPBE": -19.7, "spread": 4.2}, "perfect crystal": {"r²SCAN": -2.1, "PBEsol": -3.5, "RPBE": -1.2, "spread": 2.3}}, "at_400_C": {"easiest direction": {"r²SCAN": -6.7, "PBEsol": -4.4, "RPBE": -4.9, "spread": 2.3}, "perfect crystal": {"r²SCAN": 4.8, "PBEsol": 4.1, "RPBE": 5.4, "spread": 1.3}}}}, "structures": {"of": "F as an interstitial, at the interface, relaxed in r²SCAN", "cell_A": [[8.8487, 2.1895, 0.0], [-6.3205, 6.5684, 0.0], [0.0, 0.0, 24.6907]], "interface_at_z_A": 12.35, "symbols": "Cu Cu Cu Cu Cu Cu Cu Cu Cu Cu Cu Cu Cu Si Si Si Si Si Si Si Si Si C C C C C C C C C Cu Cu Cu Cu Cu Cu Cu Cu Cu Cu Cu Cu Cu Cu Cu Cu Cu Cu Cu Cu Cu Cu Cu Cu Cu Cu Cu Cu Cu Cu Cu Cu Cu Cu Cu Cu Cu Cu Cu Cu Cu Cu Cu Cu Cu Cu Cu Cu Cu Cu Cu Cu Cu Cu Cu Cu Cu Cu Cu Cu Cu Cu Cu Cu Cu Cu Cu Cu Cu Cu Cu Cu Cu Cu Cu Cu Cu Cu Si Si Si Si Si Si Si Si Si C C C C C C C C C Si Si Si Si Si Si Si Si Si C C C C C C C C C Si Si Si Si Si Si Si Si Si C C C C C C C C C F", "lowest_form_A": [[5.03, 4.46, 23.58], [3.69, 6.58, 23.55], [-6.31, 6.56, 23.5], [-1.25, 2.24, 23.5], [-2.57, 4.43, 23.49], [-3.74, 6.54, 23.5], [1.32, 2.08, 23.55], [-0.01, 4.31, 23.49], [-1.18, 6.58, 23.49], [3.9, 2.17, 23.58], [2.48, 4.3, 23.58], [1.23, 6.54, 23.5], [6.4, 2.28, 23.55], [-2.1, 2.19, 21.06], [-6.31, 6.56, 21.04], [0.85, 2.91, 21.06], [-4.21, 4.38, 21.06], [-3.35, 7.3, 21.06], [3.8, 3.65, 21.06], [-1.25, 5.11, 21.08], [5.92, 1.46, 21.06], [1.69, 5.83, 21.06], [-0.83, 3.4, 21.69], [1.28, 1.2, 21.67], [2.11, 4.13, 21.62], [-2.94, 5.59, 21.69], [4.23, 1.94, 21.62], [5.06, 4.87, 21.62], [0.01, 6.33, 21.69], [7.19, 2.69, 21.67], [2.94, 7.06, 21.67], [6.32, 3.66, 0.9], [5.05, 5.87, 0.89], [-5.04, 5.86, 0.88], [-0.01, 1.45, 0.88], [-1.28, 3.65, 0.86], [-2.5, 5.86, 0.86], [2.56, 1.46, 0.9], [1.26, 3.62, 0.89], [0.02, 5.81, 0.86], [5.1, 1.46, 0.89], [3.8, 3.65, 0.91], [2.53, 5.82, 0.9], [1.29, 8.01, 0.89], [7.59, 2.92, 2.94], [-2.53, 2.93, 2.94], [-3.78, 5.12, 2.93], [1.28, 0.73, 2.94], [-0.0, 2.91, 2.93], [-1.25, 5.11, 2.92], [-2.5, 7.3, 2.94], [2.54, 2.92, 2.95], [1.28, 5.1, 2.94], [0.03, 7.29, 2.93], [5.07, 2.92, 2.95], [3.8, 5.11, 2.95], [2.55, 7.3, 2.94], [-2.52, 4.38, 4.98], [-3.77, 6.58, 4.98], [1.27, 2.19, 4.99], [0.01, 4.37, 4.98], [-1.24, 6.57, 4.98], [3.81, 2.19, 5.0], [2.55, 4.37, 5.0], [1.29, 6.56, 4.98], [6.34, 2.18, 4.99], [5.06, 4.38, 5.0], [3.81, 6.57, 4.98], [-6.3, 6.57, 4.98], [-1.26, 2.19, 4.98], [-1.25, 3.65, 7.03], [-2.5, 5.84, 7.03], [2.54, 1.48, 7.04], [1.28, 3.64, 7.04], [0.02, 5.83, 7.03], [5.08, 1.46, 7.04], [3.81, 3.65, 7.08], [2.57, 5.83, 7.04], [1.29, 8.02, 7.01], [6.32, 3.63, 7.04], [5.07, 5.84, 7.04], [-5.03, 5.85, 7.01], [0.0, 1.45, 7.02], [0.0, 2.88, 9.06], [-1.24, 5.11, 9.11], [-2.53, 7.32, 9.06], [2.54, 2.93, 9.15], [1.32, 5.12, 9.06], [0.07, 7.3, 9.05], [5.07, 2.9, 9.15], [3.84, 5.11, 9.15], [2.57, 7.3, 9.07], [7.6, 2.9, 9.07], [-2.51, 2.88, 9.06], [-3.79, 5.14, 9.05], [1.27, 0.74, 9.07], [1.26, 2.14, 11.22], [0.26, 4.23, 11.02], [-1.23, 6.85, 11.02], [3.75, 2.23, 11.33], [2.62, 4.41, 11.32], [1.32, 6.53, 11.15], [6.4, 2.19, 11.22], [5.08, 4.3, 11.33], [3.78, 6.62, 11.22], [-6.3, 6.57, 11.1], [-1.28, 2.18, 11.15], [-2.75, 4.25, 11.01], [-3.76, 6.61, 11.15], [2.94, 0.74, 13.44], [-1.25, 5.11, 13.81], [-0.42, 8.02, 13.44], [0.85, 2.93, 13.44], [1.71, 5.84, 13.44], [-6.31, 6.56, 13.43], [3.8, 3.65, 13.46], [-4.19, 4.38, 13.44], [6.75, 4.36, 13.44], [4.22, 1.94, 14.11], [0.03, 6.33, 14.16], [7.17, 2.66, 14.11], [2.11, 4.14, 14.11], [2.97, 7.06, 14.11], [1.26, 1.22, 14.11], [5.07, 4.86, 14.11], [-2.96, 5.61, 14.16], [-0.84, 3.38, 14.16], [-2.96, 5.6, 16.05], [-0.83, 3.38, 16.05], [0.03, 6.34, 16.05], [1.27, 1.22, 16.0], [2.12, 4.13, 16.01], [2.96, 7.05, 16.0], [4.22, 1.94, 16.01], [5.07, 4.86, 16.01], [7.17, 2.67, 16.0], [-1.67, 6.81, 16.65], [0.43, 4.62, 16.65], [1.28, 7.55, 16.65], [2.54, 2.43, 16.63], [3.38, 5.35, 16.63], [-4.64, 6.09, 16.65], [5.49, 3.16, 16.63], [-2.52, 3.89, 16.65], [-0.41, 1.69, 16.65], [-2.52, 3.89, 18.55], [-0.41, 1.7, 18.53], [0.43, 4.62, 18.55], [-4.63, 6.08, 18.53], [2.54, 2.43, 18.53], [3.38, 5.35, 18.53], [-1.67, 6.81, 18.55], [5.49, 3.16, 18.53], [1.28, 7.54, 18.53], [-1.25, 5.11, 19.17], [0.85, 2.91, 19.16], [1.69, 5.84, 19.15], [-3.36, 7.29, 19.15], [3.8, 3.65, 19.14], [-4.21, 4.38, 19.16], [-0.4, 8.03, 19.16], [-2.09, 2.19, 19.15], [-6.31, 6.56, 19.15], [-1.25, 5.11, 12.16]], "top_of_the_easiest_route_A": [[5.03, 4.46, 23.58], [3.69, 6.58, 23.55], [-6.31, 6.56, 23.5], [-1.25, 2.24, 23.5], [-2.57, 4.43, 23.49], [-3.74, 6.54, 23.5], [1.32, 2.08, 23.55], [-0.01, 4.31, 23.49], [-1.18, 6.58, 23.49], [3.9, 2.17, 23.58], [2.48, 4.3, 23.58], [1.23, 6.54, 23.5], [6.4, 2.28, 23.55], [-2.1, 2.19, 21.06], [-6.31, 6.56, 21.04], [0.85, 2.91, 21.06], [-4.21, 4.38, 21.06], [-3.35, 7.3, 21.06], [3.8, 3.65, 21.06], [-1.25, 5.11, 21.08], [5.92, 1.46, 21.06], [1.69, 5.83, 21.06], [-0.83, 3.4, 21.69], [1.28, 1.2, 21.67], [2.11, 4.13, 21.62], [-2.94, 5.59, 21.69], [4.23, 1.94, 21.62], [5.06, 4.87, 21.62], [0.01, 6.33, 21.69], [7.19, 2.69, 21.67], [2.94, 7.06, 21.67], [6.36, 3.62, 0.9], [5.1, 5.82, 0.89], [-5.0, 5.81, 0.89], [0.03, 1.41, 0.9], [-1.24, 3.61, 0.87], [-2.46, 5.82, 0.86], [2.6, 1.42, 0.9], [1.29, 3.58, 0.9], [0.06, 5.77, 0.87], [5.14, 1.42, 0.89], [3.84, 3.61, 0.91], [2.57, 5.78, 0.9], [1.33, 7.97, 0.89], [7.68, 2.84, 2.96], [-2.43, 2.84, 2.95], [-3.69, 5.04, 2.94], [1.36, 0.65, 2.95], [0.08, 2.83, 2.95], [-1.17, 5.03, 2.94], [-2.42, 7.22, 2.93], [2.62, 2.83, 2.95], [1.36, 5.02, 2.94], [0.11, 7.21, 2.94], [5.16, 2.84, 2.95], [3.89, 5.03, 2.95], [2.63, 7.22, 2.95], [-2.38, 4.26, 5.0], [-3.64, 6.44, 4.98], [1.39, 2.06, 5.0], [0.13, 4.26, 5.0], [-1.12, 6.46, 5.0], [3.93, 2.06, 4.98], [2.66, 4.25, 4.99], [1.4, 6.45, 5.0], [6.46, 2.07, 5.01], [5.2, 4.26, 5.0], [3.94, 6.45, 4.99], [-6.18, 6.45, 5.01], [-1.13, 2.07, 5.03], [-1.07, 3.49, 7.09], [-2.32, 5.68, 7.06], [2.71, 1.25, 7.01], [1.44, 3.48, 7.03], [0.19, 5.68, 7.05], [5.23, 1.32, 7.08], [3.98, 3.49, 7.03], [2.72, 5.67, 7.03], [1.45, 7.87, 7.05], [6.49, 3.5, 7.09], [5.25, 5.68, 7.05], [-4.87, 5.67, 7.04], [0.18, 1.3, 7.08], [0.24, 2.7, 9.16], [-1.0, 4.91, 9.16], [-2.26, 7.1, 9.15], [2.74, 2.61, 8.96], [1.5, 4.89, 9.07], [0.22, 7.11, 9.09], [5.23, 2.74, 9.18], [4.04, 4.93, 9.09], [2.75, 7.09, 9.08], [7.78, 2.73, 9.11], [-2.29, 2.75, 9.15], [-3.5, 4.95, 9.06], [1.48, 0.5, 9.11], [1.46, 1.88, 11.32], [0.33, 4.12, 11.27], [-0.96, 6.28, 11.28], [4.13, 1.91, 11.53], [2.79, 3.8, 10.87], [1.48, 6.32, 11.11], [6.56, 1.9, 11.21], [5.43, 4.11, 11.21], [4.23, 6.55, 11.06], [-6.12, 6.33, 11.13], [-1.01, 1.95, 11.23], [-2.21, 4.17, 11.28], [-3.49, 6.42, 11.23], [2.91, 0.78, 13.47], [-1.3, 5.15, 13.46], [-0.46, 8.05, 13.47], [0.81, 2.97, 13.46], [1.61, 5.88, 13.49], [-6.35, 6.61, 13.44], [3.76, 3.71, 13.54], [-4.2, 4.47, 13.48], [6.73, 4.42, 13.43], [4.18, 1.99, 14.13], [-0.05, 6.36, 14.16], [7.13, 2.71, 14.1], [2.06, 4.17, 14.14], [2.93, 7.09, 14.09], [1.23, 1.26, 14.11], [5.05, 4.92, 14.12], [-2.96, 5.66, 14.15], [-0.87, 3.44, 14.12], [-2.96, 5.63, 16.03], [-0.86, 3.43, 16.01], [-0.03, 6.35, 16.03], [1.24, 1.25, 16.01], [2.08, 4.16, 16.03], [2.93, 7.08, 16.0], [4.2, 1.98, 16.04], [5.05, 4.9, 16.02], [7.14, 2.7, 16.0], [-1.7, 6.84, 16.67], [0.4, 4.65, 16.65], [1.25, 7.57, 16.63], [2.51, 2.46, 16.64], [3.36, 5.38, 16.63], [-4.66, 6.11, 16.63], [5.47, 3.19, 16.64], [-2.54, 3.92, 16.65], [-0.44, 1.73, 16.63], [-2.53, 3.91, 18.54], [-0.43, 1.72, 18.52], [0.41, 4.63, 18.54], [-4.64, 6.1, 18.53], [2.52, 2.44, 18.54], [3.36, 5.37, 18.53], [-1.69, 6.83, 18.55], [5.48, 3.18, 18.54], [1.26, 7.56, 18.52], [-1.27, 5.12, 19.18], [0.84, 2.92, 19.16], [1.68, 5.85, 19.15], [-3.38, 7.3, 19.16], [3.79, 3.66, 19.14], [-4.22, 4.4, 19.16], [-0.42, 8.04, 19.16], [-2.1, 2.2, 19.15], [-6.33, 6.58, 19.14], [3.33, 5.14, 12.19]]}, "notes_on_the_results": {"doubts": ["For F in place of Cu, with one Cu vacancy, at the interface: at its highest point in either direction the two sides have sheared by 0.4 Å, which one defect couldn't do to a wide interface, so that barrier may depend on the cell's width.", "For F as an interstitial, at the interface: at its highest point in either direction the two sides have sheared by 0.4 Å, which one defect couldn't do to a wide interface, so that barrier may depend on the cell's width."]}, "run_times": ["search for forms and paths on the learned potential PET-MAD, 25 runs (107 to 164 atoms): 1 to 386 s each on 8 vCPUs (AMD EPYC, Intel Xeon).", "search for forms and paths on the learned potential PET-MAD, 3 runs (162 to 164 atoms): 725 to 3,720 s each on 16 vCPUs (AMD EPYC, Intel Xeon).", "force constants on the learned potential PET-MAD, from which DFT's optimiser starts, 13 runs (162 to 164 atoms): 46 to 335 s each on 8 vCPUs (AMD EPYC, Intel Xeon).", "r²SCAN relaxations of forms, paths and saddles in the DFT code, 19 runs (162 to 164 atoms): 15 to 233 s each on one H100.", "r²SCAN single point, with a search for lower electronic states, in the DFT code, 20 runs (107 to 164 atoms): 37 to 63 s each on one H100.", "PBEsol stresses of the perfect crystal, for its lattice, in the DFT code (1 atoms): 4 s on 16 vCPUs (AMD EPYC).", "PBEsol single point, with a search for lower electronic states, in the DFT code, 13 runs (107 to 164 atoms): 23 to 37 s each on one H100.", "RPBE stresses of the perfect crystal, for its lattice, in the DFT code (1 atoms): 5 s on 16 vCPUs (AMD EPYC).", "RPBE single point, with a search for lower electronic states, in the DFT code, 13 runs (107 to 164 atoms): 25 to 45 s each on one H100.", "r²SCAN relaxations of forms, paths and saddles in the DFT code, 7 runs (107 to 109 atoms): 217 to 659 s each on 8 vCPUs (AMD EPYC 9755, Intel Xeon).", "r²SCAN single point, with a search for lower electronic states, in the DFT code (108 atoms): 474 s on 16 vCPUs (AMD EPYC).", "PBEsol single point, with a search for lower electronic states, in the DFT code (108 atoms): 281 s on 16 vCPUs (AMD EPYC).", "RPBE single point, with a search for lower electronic states, in the DFT code (108 atoms): 298 s on 16 vCPUs (AMD EPYC)."]}